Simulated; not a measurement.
{"formula": "Co2MnO6", "space_group": "Cmce", "property": "Bader charges", "method": {"name": "r²SCAN+U+rVV10 (U = 2.3 eV on Co and 1.7 eV on Mn), with Bader's analysis of the density", "program": "our DFT code", "known_error": "In our tests on over 100 crystals, our DFT code's and VASP's mean charges of an element differed by 0.01 e in the median, and by about 0.3 e at most, in perchlorates, where our DFT code's match a calculation with all the electrons."}, "notes": ["A Bader charge is not an oxidation state: in a salt it's usually smaller, and in an alloy it also counts how the atoms share the space.", "Our own script averages the atoms' charges, and gives any maximum of the density on a bond between two like atoms of a non-metal or metalloid to those atoms.", "The remaining notes are on the crystal's structure and ground state.", "In our tests on oxides, the gap in r²SCAN with a U missed measured ones by 0.5 eV on average, and was about as often too wide as too narrow.", "r²SCAN+U+rVV10 can choose the wrong magnetic order, or give one to a crystal that really has none."], "caution": "The crystal's structure or ground state is in some doubt; see the notes after the results.", "structure": {"cell": {"a": 8.486, "b": 4.877, "c": 8.888}, "sites": [["Co", "8d", 0.3334, 0, 0], ["Mn", "4a", 0, 0, 0], ["O", "8f", 0, 0.1626, 0.3943], ["O", "16g", 0.1683, 0.1682, 0.1053]], "relaxed_in": "r²SCAN+U+rVV10 (U = 2.3 eV on Co and 1.7 eV on Mn)", "starting_structure": "a calculated one from the Materials Project"}, "values": {"mean_charges_e": {"Co": 1.68, "Mn": 2.0, "O": -0.89}, "mean_basin_volumes_Å3": {"Co": 6.7, "Mn": 6.7, "O": 12.0}}, "ground_state": {"method": "r²SCAN+U+rVV10", "program": "our DFT code", "energy_above_hull_meV_per_atom": 168, "magnetic_order": "ferrimagnetic", "kind_of_order_is_decided_in_this_method": false}, "notes_on_the_results": {"notes": ["The remaining notes are on the crystal's structure and ground state.", "The magnetic order is undecided, since the lowest states are too close to rank with confidence.", "The gap depends on the order: in r²SCAN+U+rVV10 and on the same k-points, another state, with opposed spins and no net moment, has a gap that is 0.06 eV wider."]}, "run_times": {"this_property": ["Our DFT code, r²SCAN+U+rVV10 single point with Bader charges (18 atoms, 240 k-points, spin-polarised): 60 s on 16 vCPUs (Intel Xeon)."]}}